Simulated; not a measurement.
{"formula": "La2GaN3", "space_group": "C2/c", "property": "point defect", "of": {"defect": "Zr on La's site", "site": ["La", "8f", 0.2395, 0.2068, 0.8491]}, "method": {"name": "r²SCAN supercell at one k-point, searched from several starting structures in PBEsol, corrected for its size, and set against HSE06's band edges", "program": "VASP 6.6.1, with our DFT code for the band edges and the permittivity, and pydefect 0.10.1 for the correction"}, "notes": ["Charges from +1 to −1 were calculated, in a supercell of 72 atoms whose images lie 10.2 Å apart. There, at one mean-value k-point, away from Γ, VASP relaxed eleven defect structures with PBEsol, and then, with r²SCAN, the best at each charge that the defect held. A relaxation stops, often at its first step in the second functional, once it is predicted to gain under 4 meV more in the first or 8 meV in the second, and that gain is counted. One that runs out of steps may have up to 50 meV left. The size correction (after Kumagai and Oba) uses a static permittivity of 35 to 42 by axis. Of two sites it is on the one that is lowest at a charge of +1, by 0.10 eV in PBEsol. Its other charges were started only there, and on another site its levels may differ.", "The remaining notes are on the crystal's structure and ground state.", "The gap in r²SCAN is typically 20 to 30% too narrow, by our tests."], "caution": "Some of these results are doubtful; see the notes after them.", "structure": {"cell": {"a": 5.714, "b": 10.932, "c": 11.993, "beta": 93.48}, "sites": [["La", "8f", 0.2391, 0.1053, 0.4252], ["La", "8f", 0.2395, 0.2068, 0.8491], ["Ga", "8f", 0.2308, 0.4985, 0.3372], ["N", "4e", 0, 0.5982, 0.25], ["N", "4e", 0, 0.9926, 0.25], ["N", "8f", 0.1741, 0.3229, 0.3703], ["N", "8f", 0.2176, 0.1005, 0.0286]], "relaxed_in": "r²SCAN", "starting_structure": "a calculated one from the Materials Project"}, "values": {"host_band_gap_eV": 2.63, "stable_charges": [1, 0], "further_charges_may_be_stable": true, "transition_levels": [{"charges": "+1/0", "above_valence_band_eV": 2.47, "below_conduction_band_eV": 0.15}], "formation_energy_with_fermi_level_at_valence_band_top_eV": {"+1": -0.13, "0": 2.34, "-1": 5.27}, "formation_energy_with_fermi_level_in_mid_gap_eV": 1.18, "growth_for_these_energies": {"chemical_potentials_from_elements_at_0_K_eV": {"Zr": -3.17, "La": -2.08}, "in_equilibrium_with": ["solid LaN from our own calculations", "solid LaGaN (structure by analogy)", "solid LaZr₄N₆ from Alexandria"]}, "unpaired_electrons": {"+1": 0, "0": 1}, "capture_of_a_carrier": {"charge_before": 0, "captures": "hole", "zero_phonon_line_eV": 2.47, "relaxation_energy_eV": 0.38, "mean_phonon_energy_meV": 49, "huang_rhys_factor": 7.8, "classical_barrier_to_nonradiative_capture_eV": 2.9, "emission_peak_if_radiative_eV": 2.09, "emission_width_at_300_K_eV": 0.37}}, "ground_state": {"method": "r²SCAN", "program": "our DFT code", "energy_above_hull_meV_per_atom": 0, "magnetic_order": "none"}, "notes_on_the_results": {"notes": ["Aligned by the mean electrostatic potential, HSE06's valence-band top lies 0.45 eV below r²SCAN's, and its conduction-band bottom 0.09 eV above r²SCAN's, whose gap is 2.08 eV with the supercell's settings. Unless it is said below, a deep level stays put while those edges move, so its depth changes by that edge's shift.", "No negative state was found to be stable in the gap (though the crossing (0/−1) lies only 0.31 eV inside the conduction band).", "At a charge of +1, it has 4 N at 2.06 to 2.36 Å, where La had 6 N at 2.46 to 2.80 Å (of which 2 N are now 3.07 to 3.10 Å away), and lies 0.4 Å off the site. At a charge of 0, with one unpaired electron and 62% of the atoms' spin on four La, it has 4 N at 2.06 to 2.30 Å, where La had 6 N at 2.46 to 2.80 Å (of which 2 N are now 3.06 to 3.14 Å away), and lies 0.4 Å off the site.", "By these energies the crystal can't form from N₂ at 1000 K and 1 bar (−1.03 eV for N), so the growth that needs the least of that gas is taken, whether or not it is the best.", "At a charge of 0 the defect can capture a hole from the valence-band top, which frees 2.47 eV. The atoms then move, by 1.9 amu^½ Å in mass-weighted distance, and give 0.38 eV to phonons, so the emission peaks at 2.09 eV. Of that relaxation, 0.15 eV is the correction for the cell's size, mostly for the ions' polarisation beyond it. The motion and its forces are only those within the cell. By the forces that set off that motion, the phonons' mean energy is 49 meV, and so the Huang–Rhys factor is 7.8. That makes the band 0.32 eV wide at half its height in the cold, and 0.37 eV at 300 K. The two states' parabolas cross 2.9 eV up, which is the classical barrier to capture without light. Any error in HSE06's gap passes into these energies. Stiff modes rule the phonons' mean energy, so the Huang–Rhys factor is a lower bound. This isn't the light of a transition within Zr's own d or f shells, which wasn't calculated. In our tests in GaN, this method's emission peaks were 0.15 to 0.9 eV too low.", "Where Zr has a partly filled d or f shell, its levels are less sure, since r²SCAN misplaces such a shell. Much of the conduction-band bottom lies on La, whose 4f levels r²SCAN misplaces, so the defect's levels are less sure than usual. At a charge of −1 the extra electrons spread widely from each of the search's usual starting structures that settled in PBEsol, whose conduction band lies too low. A DX centre isn't ruled out.", "With the Fermi level less than 0.13 eV above the valence-band top its energy is below zero, so it would form until it had pushed the Fermi level back.", "At a charge of −1, where it isn't stable, the last carriers may be the band's own, which only so small a cell holds near the defect. Only the nearest neighbours are listed, so longer bonds may be left out. HSE06 often makes so wide a gap too narrow, by a few tenths of an eV or, in the widest, by over 2 eV, so levels may lie further from one edge or both than is given, and one just inside the true gap may be missed. The edges' error also passes into the formation energies of charged states, and of those with a shallow or localised carrier."], "on_the_method": {"known_error": "Twenty donors' levels were 0.15 eV from measured ones on average, but the seven deeper than 0.1 eV were 0.4 off and the worst 1.4; formation energies were 0.5 eV off for Schottky and Frenkel pairs, nearly all in halides, and a like calculation of neutral oxygen vacancies was 0.8 eV off."}}, "run_times": {"this_property": ["Our DFT code, r²SCAN single point (24 atoms, 30 k-points): 16 s on 4 vCPUs (AMD EPYC).", "Our DFT code, HSE06 single point with band energies (24 atoms, 30 k-points, bands at 3 k-points): 4.5 min on 16 vCPUs (AMD EPYC).", "Our DFT code, r²SCAN single point with band energies (24 atoms, 75 k-points, bands at 4 k-points): 12 s on 16 vCPUs (AMD EPYC).", "Our DFT code, r²SCAN DFPT Γ-point phonons, permittivity and Born charges with their ground state (24 atoms, 48 k-points, further k-points of its own for the field's response): 1.7 min on 16 vCPUs (AMD EPYC).", "pydefect, finite-size charge corrections, 16 runs: 2 to 5 s each on 4 vCPUs (AMD EPYC), summing to 41 s.", "Its runs, timed or not, include those on the perfect crystal, and any on an element, but not those behind its hull of competing phases."]}}